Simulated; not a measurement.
{"formula": "ThSnN", "space_group": "P4/nmm", "property": "relaxed structure and formation energy", "method": {"name": "r²SCAN", "program": "our DFT code", "known_error": "On compounds other than oxides and halides in our tests, it missed measured formation enthalpies by 0.06 eV per atom and volumes by 1.6% on average. Its competing phases and elements may have used any of our builds. Put on one zero, their energies agreed within 0.13 meV per atom in nine of ten, but about one magnetic run in fifty ended in another state."}, "notes": ["A learned potential took the relaxation's first steps, and DFT finished it. No distortion of lower symmetry was looked for, except any that an order of spins or orbitals brings, so the crystal may be unstable against one.", "The values with spin–orbit coupling rest on a further run, with no atom moved. All the others leave it out. In our tests on ThN and ThTe, the coupling raised the formation energy by 0.01 eV per atom in our DFT code, but by 0.06 and 0.03 in VASP.", "The hull is built from a list of measured and predicted phases of these elements, in the same method. Most of those were relaxed by a learned potential and then loosely by DFT, which in a few left the potential's cell as it was.", "In our tests the cohesive energies of Th to Cm missed by up to 1 eV per atom.", "The states at the Fermi level are averaged over about 0.1 eV.", "The formation energy is relative to fcc Th, grey Sn and N₂ molecules.", "Our list of phases has no other structure of this formula, so none was compared.", "Thorium has no stable isotope, so this crystal is radioactive."], "values": {"formation_energy_eV_per_atom": -1.364, "energy_above_hull_meV_per_atom": 0, "cohesive_energy_eV_per_atom": 6.03, "band_gap_eV": 0.0, "states_at_fermi_level_per_eV_per_atom": 0.24, "unenhanced_sommerfeld_coefficient_mJ_per_K2_per_mol_of_atoms": 0.57, "density_g_per_cm3": 8.69, "volume_Å3_per_atom": 23.23, "magnetic_order": "none", "formation_energy_with_spin_orbit_eV_per_atom": -1.369, "band_gap_with_spin_orbit_eV": 0.0, "states_at_fermi_level_with_spin_orbit_per_eV_per_atom": 0.26, "dimensions_of_bonding": 3, "is_polar": false, "nearest_neighbours_Å": {"Th–N": 2.34, "Sn–Sn": 3.12}, "neighbours": {"Th": "4 N at 2.34 Å, 5 Sn (1 at 3.58 and 4 at 3.79 Å) and 4 Th at 3.68 Å", "Sn": "4 Sn at 3.12 Å and 5 Th (1 at 3.58 and 4 at 3.79 Å)", "N": "4 Th at 2.34 Å [NTh₄ tetrahedron, angles 103 to 122°]"}, "lowest_mixture_of_other_formulas": [{"formula": "Th3SnN3", "space_group": "C2/m", "share_of_atoms": 0.778, "formation_energy_eV_per_atom": -1.628, "structure_is_from": "Alexandria"}, {"formula": "Sn", "share_of_atoms": 0.222}], "energy_above_that_mixture_meV_per_atom": -98}, "structure": {"origin_choice": 2, "cell": {"a": 4.105, "c": 8.272}, "sites": [["Th", "2c", 0.25, 0.25, 0.1367], ["Sn", "2c", 0.25, 0.25, 0.5693], ["N", "2a", 0.75, 0.25, 0]], "relaxed_in": "r²SCAN", "before_relaxation": {"source": "a calculated one from the Alexandria database", "space_group": "P4/nmm", "origin_choice": 2, "cell": {"a": 4.125, "c": 8.248}, "sites": [["Th", "2c", 0.25, 0.25, 0.1364], ["Sn", "2c", 0.25, 0.25, 0.5711], ["N", "2a", 0.75, 0.25, 0]]}}, "notes_on_the_results": {"notes": ["Through its 4 N, Th shares edges with 4 Th, and corners with 4 Th (Th–N–Th 122°). That count leaves out Sn.", "The relaxed crystal is itself among the listed phases, one from Alexandria.", "No lower state came from starting with parallel spins."]}, "run_times": {"relaxation_and_ground_state": ["The learned potential PET-MAD, first guess at the structure, which DFT may not use (6 atoms): 13 s on 4 vCPUs (AMD EPYC).", "Our DFT code, r²SCAN single point, 5 runs (6 atoms): from 8 s (64 k-points, spin-polarised) to 39 s (216 k-points, spin-polarised, light settings) on 4 vCPUs, summing to 80 s.", "Our DFT code, r²SCAN relaxation (6 atoms, 294 k-points, 6 steps): 22 s on 4 vCPUs (Intel Xeon Platinum 8488C).", "Our DFT code, r²SCAN relaxation (6 atoms, 576 k-points, 5 steps): 8 s on 16 vCPUs (AMD EPYC).", "Our DFT code, r²SCAN single point with band energies (6 atoms, 300 k-points, bands at 160 k-points): 16 s on 4 vCPUs (Intel Xeon 6975P-C).", "Our DFT code, r²SCAN single point with density of states (6 atoms, 128 k-points, 1,024-point k-mesh for the density of states): 12 s on 4 vCPUs (Intel Xeon Platinum 8488C).", "Our DFT code, r²SCAN+SOC single point with density of states (6 atoms, 128 k-points, 1,024-point k-mesh for the density of states): 39 s on 4 vCPUs (Intel Xeon 6975P-C).", "Together these used 14 vCPU-minutes."]}}